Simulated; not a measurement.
{"formula": "C6H8Cl2F3N3", "space_group": "Cmcm", "property": "relaxed structure and formation energy", "method": {"name": "r²SCAN+rVV10", "program": "dft", "known_error": "On molecular and organic crystals with hydrogen in our tests, none with a Hubbard U, it put 14 formation energies 0.1 eV per atom below their measured enthalpies, and made volumes 5% too small, on average. Its competing phases and elements may have used any of our builds. Put on one zero, their energies agreed within 0.13 meV per atom in nine of ten, but about one magnetic run in fifty ended in another state."}, "notes": ["A learned potential took the relaxation's first steps, and DFT finished it. No distortion of lower symmetry was looked for, except any that an order of spins or orbitals brings, so the crystal may be unstable against one.", "The hull is built from a list of measured and predicted phases of these elements, in the same method. Most of those were relaxed by a learned potential and then loosely by DFT, which in a few left the potential's cell as it was.", "The formation energy leaves out zero-point energy, which matters with so much hydrogen, and in our tests those of compounds rich in N–H bonds lay 0.06 to 0.19 eV per atom below their measured enthalpies.", "The cohesive energy is relative to free atoms, and not to free molecules.", "An organic compound can lie far above the hull and still keep, since its bonds change only over high barriers.", "The groups are judged by their atoms' distances, and leave out bonds to metals.", "A label such as C1 counts that element's sites, in the structure's order.", "The formation energy is relative to graphite, H₂ molecules, N₂ molecules, Cl₂ molecules and F₂ molecules.", "Our list of phases has no other structure of this formula, so none was compared.", "In a crystal of molecules, the gap in r²SCAN+rVV10 was typically 35 to 45% narrower than by G₀W₀ in our tests."], "values": {"formation_energy_eV_per_atom": -0.542, "energy_above_hull_meV_per_atom": 192, "cohesive_energy_eV_per_atom": 4.39, "band_gap_eV": 2.86, "gap_is_direct": true, "least_direct_gap_eV": 2.86, "density_g_per_cm3": 1.83, "volume_Å3_per_atom": 10.32, "magnetic_order": "none", "covalent_groups_of_non_metals_per_formula_unit": {"C6H8F3N3": 1}, "dimensions_of_bonding": 0, "is_polar": false, "nearest_neighbours_Å": {"H–N": 1.02, "C–F": 1.33, "C–N": 1.35, "H–Cl": 2.13}, "neighbours": {"C1 and C3": "1 F at 1.33 Å and 2 C at 1.38 Å", "C2 and C4": "1 N at 1.35 to 1.45 Å and 2 C at 1.38 to 1.41 Å", "H1": "1 N at 1.02 Å, facing 1 Cl at 2.28 Å (N–H···Cl 175°)", "H2 and H3": "1 N at 1.04 to 1.05 Å, facing 1 Cl at 2.13 to 2.17 Å (N–H···Cl 154 to 163°)", "N1": "2 H at 1.02 Å (115° apart) and 1 C at 1.35 Å", "N2": "3 H (2 at 1.04 and 1 at 1.05 Å) and 1 C at 1.45 Å", "Cl": "3 H (1 at 2.13 and 2 at 2.17 Å)", "F1 and F2": "1 C at 1.33 Å"}, "lowest_mixture_of_other_formulas": [{"formula": "NH4Cl", "space_group": "P-43m", "share_of_atoms": 0.545, "formation_energy_eV_per_atom": -0.706, "structure_is_from": "the Materials Project"}, {"formula": "C", "share_of_atoms": 0.239}, {"formula": "CF4", "space_group": "C2/c", "share_of_atoms": 0.171, "formation_energy_eV_per_atom": -2.036, "structure_is_from": "the Materials Project"}, {"formula": "N2", "space_group": "P4_2/mnm", "share_of_atoms": 0.045, "formation_energy_eV_per_atom": -0.047, "structure_is_from": "the Materials Project"}], "energy_above_that_mixture_meV_per_atom": 192}, "structure": {"cell": {"a": 15.871, "b": 9.518, "c": 6.009}, "sites": [["C", "4c", 0, -0.0144, 0.25], ["C", "4c", 0, 0.2834, 0.25], ["C", "8g", 0.0747, 0.0605, 0.25], ["C", "8g", 0.0756, 0.2056, 0.25], ["H", "8g", 0.0541, 0.482, 0.25], ["H", "8g", 0.2067, 0.2092, 0.25], ["H", "16h", 0.1622, 0.3398, 0.1072], ["N", "4c", 0, 0.425, 0.25], ["N", "8g", 0.1556, 0.2784, 0.25], ["Cl", "8g", 0.1687, 0.6263, 0.25], ["F", "4c", 0, 0.8458, 0.25], ["F", "8g", 0.1471, -0.0106, 0.25]], "relaxed_in": "r²SCAN+rVV10", "before_relaxation": {"source": "a calculated one from the Materials Cloud three-dimensional crystals database, as copied in the data set Massive Atomic Diversity", "space_group": "Cmcm", "cell": {"a": 15.789, "b": 9.836, "c": 5.982}, "sites": [["C", "4c", 0, 0.0002, 0.25], ["C", "4c", 0, 0.2897, 0.25], ["C", "8g", 0.0751, 0.0732, 0.25], ["C", "8g", 0.0762, 0.214, 0.25], ["H", "8g", 0.055, 0.4829, 0.25], ["H", "8g", 0.2087, 0.2146, 0.25], ["H", "16h", 0.1638, 0.3431, 0.1035], ["N", "4c", 0, 0.4268, 0.25], ["N", "8g", 0.1568, 0.2834, 0.25], ["Cl", "8g", 0.1691, 0.6241, 0.25], ["F", "4c", 0, 0.8641, 0.25], ["F", "8g", 0.1484, 0.004, 0.25]]}}, "notes_on_the_results": {"notes": ["The strongest bonds, judged by their lengths, form separate C₆H₈N₃F₃ groups and single Cl atoms, and the shortest contact between those is H–Cl at 2.13 Å. Between atoms other than H it is F–F at 3.01 Å.", "No moments survive from a start with parallel spins.", "The band gap is direct, at Γ."]}, "run_times": {"relaxation_and_ground_state": ["The learned potential PET-MAD, first guess at the structure, which DFT may not use (44 atoms): 19 s on 4 vCPUs (AMD EPYC).", "r²SCAN+rVV10 single point (44 atoms, 24 k-points, spin-polarised): 9 s on 16 vCPUs (AMD EPYC).", "r²SCAN+rVV10 relaxation, 2 runs (44 atoms): 10 s (96 k-points, 2 steps) and 17 s (24 k-points, 11 steps) on 16 vCPUs (AMD EPYC).", "r²SCAN+rVV10 single point with band energies, 2 runs (44 atoms, 24 k-points): 6 s (bands at 4 k-points) and 11 s (bands at 48 k-points) on 16 vCPUs (AMD EPYC).", "Together these used 15 vCPU-minutes."]}}